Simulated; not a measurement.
{"material": "MgGa₂ on AlN(000-1)", "family": "contacts to nitride semiconductors", "design": {"semiconductor": "AlN", "face": "(000-1)", "contact": "MgGa2"}, "name": "MgGa₂ on AlN(000-1)", "semiconductor": "AlN", "semiconductor_face": "(000-1)", "contact": "MgGa2", "contact_structure": "relaxed from COD 1523559", "contact_space_group": "P6_3/mmc", "spin": "none, so any magnetic order is left out", "terminating_element": null, "segregated_element": null, "method": "Periodic cells of alternating semiconductor and contact, each with two interfaces and its own orientation of the contact, which takes the strain. The learned potential PET-MAD chose each cell's endings and arrangement. Our DFT code then relaxed all but the semiconductor's middle in r²SCAN (PAW, 480 eV). A barrier joins r²SCAN's Fermi level to the bulk's HSE06 band edges through the electrostatic potential in that middle, with spin–orbit coupling in the valence edge. It is the named face's, and the interface energy is the mean of that face's and the opposite one's. The interface energy is against the bulk semiconductor and the strained contact, whose strain energy is the learned potential's, at the chemical potentials given, which are in the middle of any range that is left free, and against the pure element for any added atoms. That with no reservoir has each cell at the potentials that favour it least, of those that the two crystals allow. A relaxation has settled once its forces are under 0.12 eV/Å and the next step promises under 0.03 eV, or once they are under 0.35 eV/Å and two steps have gained under 0.03 eV.", "check_against_measurements": {"summary": "This method failed its comparison with measurements on such contacts. Against published electron barriers of 13 contacts on GaN and AlN, it was 1.16 eV off (root mean square), though studies of n-type and p-type layers differ by more than that among themselves. Within one study, the difference between two contacts was 1.00 eV off, which is worse than the 0.42 eV of predicting none. AlGaN₂, BN, most compounds and interface energies are unchecked. That comparison came before the search was made to favour stoichiometric faces, and a rerun of most of its cases was still worse than predicting none. The calculated gaps of GaN and AlN are 3.15 and 5.61 eV, against a measured 3.43 (Liu et al., MRS Proceedings) and 6.02 (Physical Review B 82, 075208, 2010). So these values are this method's, and aren't known to be a real contact's.", "properties": {}}, "notes": ["on this polar face the barrier is rough, as the potential's slope in the semiconductor's middle is followed in a straight line to the face", "every interface is clean and at 0 K; the search lets the outer 3 to 4 Å of each crystal mix, which for a reactive metal can take up most or all of the contact, as that may be only 11 Å thick", "the search is short and can miss the lowest arrangement, and the barriers have no image lowering or band bending", "the k-mesh is shifted to leave out the zone's centre, so states at a band's very edge aren't sampled; a negative barrier means that the Fermi level lies in the band, and its size is rough", "VASP supplied the band edges' small steps from the k-mesh to the true extrema, and the spin–orbit shift", "in choosing the cells, any more or less N than a stoichiometric face has was priced at whichever end of the semiconductor's range of chemical potentials favours it least", "the search could add or remove outer atoms, so the element that meets the contact needn't be the one that usually ends this face"], "electron_barrier_eV": 1.65, "hole_barrier_eV": 3.95, "hse06_band_gap_eV": 5.61, "interface_energy_J_per_m2": 1.61, "interface_energy_with_no_reservoir_J_per_m2": 1.72, "values_are": "means over the cells", "cells_without_a_result": 0, "barrier_standard_error_eV": 0.44, "barrier_standard_error_is": "from these cells' scatter", "chemical_potentials_against_the_elements_eV": {"Al": -1.63, "N": -1.63, "Mg": -0.22, "Ga": -0.11}, "cells": [{"contact_face": "(0001)", "contact_strains_percent": [-4.0, -4.0], "area_angstrom2": 58.5, "formula": "Al63Ga32Mg18N63", "electron_barrier_eV": 1.21, "hole_barrier_eV": 4.4, "interface_energy_J_per_m2": 1.48, "rough_electron_barrier_at_the_opposite_face_eV": 2.41, "k_mesh": [4, 4, 1], "largest_force_eV_per_angstrom": 0.059, "relaxation_settled": true, "thickest_mixed_layer_angstrom": 0.0, "contact_atoms": 50, "contact_atoms_over_3.6_angstrom_from_the_semiconductors": 37, "structure_from_the_learned_potential": {"lattice_angstrom": [[6.212, 5.38, 0.0], [-7.765, 2.69, 0.0], [1.444, -1.685, 38.646]], "species": ["Mg", "Mg", "Mg", "Mg", "Ga", "Ga", "Ga", "Ga", "Ga", "Ga", "Ga", "Ga", "Al", "Al", "Al", "Al", "Al", "Al", "Al", "N", "N", "N", "N", "N", "N", "N", "Al", "Al", "Al", "Al", "Al", "Al", "Al", "N", "N", "N", "N", "N", "N", "N", "Al", "Al", "Al", "Al", "Al", "Al", "Al", "N", "N", "N", "N", "N", "N", "N", "Al", "Al", "Al", "Al", "Al", "Al", "Al", "N", "N", "N", "N", "N", "N", "N", "Al", "Al", "Al", "Al", "Al", "Al", "Al", "N", "N", "N", "N", "N", "N", "N", "Al", "Al", "Al", "Al", "Al", "Al", "Al", "N", "N", "N", "N", "N", "N", "N", "Al", "Al", "Al", "Al", "Al", "Al", "Al", "N", "N", "N", "N", "N", "N", "N", "Al", "Al", "Al", "Al", "Al", "Al", "Al", "N", "N", "N", "N", "N", "N", "N", "Al", "Al", "Al", "Al", "Al", "Al", "Al", "N", "N", "N", "N", "N", "N", "N", "Mg", "Mg", "Mg", "Mg", "Mg", "Mg", "Ga", "Ga", "Ga", "Ga", "Ga", "Ga", "Ga", "Ga", "Mg", "Mg", "Mg", "Mg", "Ga", "Ga", "Ga", "Ga", "Ga", "Ga", "Ga", "Ga", "Mg", "Mg", "Mg", "Mg", "Ga", "Ga", "Ga", "Ga", "Ga", "Ga", "Ga", "Ga"], "cartesian_positions_angstrom": [[-0.501, 4.251, -14.667], [-4.622, 5.793, -14.7], [2.221, 6.419, -14.459], [-7.777, 2.577, -14.523], [-3.093, 3.581, -14.31], [0.864, 2.177, -13.294], [-0.056, 6.34, -12.847], [-5.078, 3.208, -12.795], [-1.628, 2.15, -12.825], [-2.46, 5.551, -12.767], [4.017, 5.043, -12.849], [1.584, 4.458, -12.599], [1.546, 2.723, -10.278], [-4.669, 2.72, -10.299], [0.031, 5.384, -10.283], [-1.575, 2.667, -10.312], [-3.073, 5.374, -10.278], [3.095, 5.343, -10.263], [6.205, 5.376, -9.724], [-6.212, 3.632, -9.651], [1.569, 6.298, -9.677], [-0.02, 3.582, -9.698], [-3.105, 3.584, -9.677], [3.12, 3.557, -9.665], [-1.523, 6.245, -9.616], [-1.594, 0.889, -9.627], [-6.162, 3.624, -7.705], [1.55, 6.279, -7.756], [-0.004, 3.581, -7.762], [-3.107, 3.585, -7.765], [3.109, 3.584, -7.744], [-1.548, 6.212, -7.693], [-1.61, 0.927, -7.7], [-4.649, 2.685, -7.17], [1.551, 2.708, -7.168], [0.017, 5.363, -7.169], [0.001, 0.001, -7.273], [-1.556, 2.706, -7.166], [3.088, 5.371, -7.166], [-3.118, 5.368, -7.163], [-4.652, 2.686, -5.255], [-3.113, 5.373, -5.252], [-1.553, 2.699, -5.254], [0.01, 5.374, -5.255], [0.0, -0.0, -5.278], [1.551, 2.699, -5.253], [3.098, 5.375, -5.254], [-6.217, 3.584, -4.707], [3.105, 3.585, -4.683], [-3.106, 3.585, -4.681], [-1.552, 6.279, -4.708], [-1.55, 0.894, -4.708], [-0.002, 3.586, -4.681], [1.553, 6.276, -4.683], [-6.212, 3.586, -2.781], [3.106, 3.586, -2.781], [-3.106, 3.586, -2.781], [-1.553, 6.276, -2.781], [-1.553, 0.897, -2.781], [0.0, 3.586, -2.781], [1.553, 6.276, -2.781], [-4.659, 2.69, -2.193], [-3.106, 5.38, -2.193], [-1.553, 2.69, -2.193], [0.0, 5.38, -2.193], [0.0, 0.0, -2.193], [1.553, 2.69, -2.193], [3.106, 5.38, -2.193], [-4.659, 2.69, -0.294], [-3.106, 5.38, -0.294], [-1.553, 2.69, -0.294], [0.0, 5.38, -0.294], [0.0, 0.0, -0.294], [1.553, 2.69, -0.294], [3.106, 5.38, -0.294], [-6.212, 3.586, 0.294], [3.106, 3.586, 0.294], [-3.106, 3.586, 0.294], [-1.553, 6.276, 0.294], [-1.553, 0.897, 0.294], [0.0, 3.586, 0.294], [1.553, 6.276, 0.294], [-6.212, 3.586, 2.193], [3.106, 3.586, 2.193], [-3.106, 3.586, 2.193], [-1.553, 6.276, 2.193], [-1.553, 0.897, 2.193], [0.0, 3.586, 2.193], [1.553, 6.276, 2.193], [-4.659, 2.69, 2.781], [-3.106, 5.38, 2.781], [-1.553, 2.69, 2.781], [0.0, 5.38, 2.781], [0.0, 0.0, 2.781], [1.553, 2.69, 2.781], [3.106, 5.38, 2.781], [-4.661, 2.688, 4.667], [-3.103, 5.377, 4.667], [-1.552, 2.69, 4.666], [0.002, 5.382, 4.667], [0.003, -0.002, 4.667], [1.551, 2.692, 4.666], [3.107, 5.382, 4.667], [-6.212, 3.588, 5.29], [3.106, 3.586, 5.275], [-3.108, 3.58, 5.286], [-1.551, 6.274, 5.294], [-1.548, 0.896, 5.288], [-0.003, 3.591, 5.291], [1.552, 6.275, 5.297], [3.109, 3.589, 7.14], [-3.118, 3.572, 7.157], [-1.54, 0.894, 7.159], [-6.212, 3.592, 7.163], [-0.006, 3.604, 7.164], [-1.55, 6.271, 7.17], [1.551, 6.274, 7.175], [-3.116, 5.365, 7.773], [1.551, 2.711, 7.782], [3.122, 5.375, 7.786], [-1.542, 8.065, 7.805], [-1.554, 2.689, 7.795], [-4.673, 2.686, 7.81], [0.001, 5.387, 7.834], [-3.121, 5.332, 9.623], [1.552, 2.751, 9.631], [3.134, 5.381, 9.639], [-1.57, 2.702, 9.647], [-1.497, 8.043, 9.668], [-4.705, 2.668, 9.684], [0.004, 5.431, 9.72], [-1.627, 6.244, 10.356], [-6.22, 3.671, 10.366], [1.625, 6.256, 10.364], [-3.137, 3.552, 10.367], [3.125, 3.583, 10.388], [-1.505, 0.889, 10.388], [-0.023, 3.61, 10.401], [4.711, 4.432, 11.79], [0.008, 1.807, 11.759], [-4.805, 4.5, 11.904], [-3.191, 1.862, 11.925], [-1.466, 4.582, 12.001], [1.555, 4.66, 12.066], [-0.012, 6.294, 13.76], [1.129, 2.643, 14.051], [3.69, 5.43, 14.007], [-3.257, 4.086, 14.072], [-1.422, 2.361, 14.009], [-2.36, 6.376, 14.653], [-5.538, 3.125, 14.673], [1.543, 4.886, 15.17], [-0.98, 4.304, 16.003], [3.109, 2.833, 16.162], [-3.391, 1.884, 16.007], [-0.255, 0.757, 15.991], [1.499, 4.774, 17.752], [-2.316, 6.31, 17.56], [-1.47, 2.339, 18.013], [-5.473, 3.181, 17.482], [0.982, 2.408, 18.468], [-3.241, 4.058, 18.389], [3.876, 5.44, 18.104], [-0.06, 6.522, 18.575], [-0.72, 4.269, 19.975], [3.226, 3.426, 19.874], [-3.845, 1.638, 19.908], [-0.175, 0.265, 19.948], [0.984, 2.438, 21.206], [-3.248, 4.029, 21.148], [3.866, 5.448, 21.607], [-0.029, 6.567, 21.344], [1.531, 4.746, 22.086], [-2.398, 6.214, 22.078], [-1.48, 2.354, 21.886], [-5.404, 3.318, 22.304]]}, "structure_relaxed_in_r2scan": {"lattice_angstrom": [[6.212, 5.38, 0.0], [-7.765, 2.69, 0.0], [1.387, -1.738, 38.556]], "species": ["Mg", "Mg", "Mg", "Mg", "Ga", "Ga", "Ga", "Ga", "Ga", "Ga", "Ga", "Ga", "Al", "Al", "Al", "Al", "Al", "Al", "Al", "N", "N", "N", "N", "N", "N", "N", "Al", "Al", "Al", "Al", "Al", "Al", "Al", "N", "N", "N", "N", "N", "N", "N", "Al", "Al", "Al", "Al", "Al", "Al", "Al", "N", "N", "N", "N", "N", "N", "N", "Al", "Al", "Al", "Al", "Al", "Al", "Al", "N", "N", "N", "N", "N", "N", "N", "Al", "Al", "Al", "Al", "Al", "Al", "Al", "N", "N", "N", "N", "N", "N", "N", "Al", "Al", "Al", "Al", "Al", "Al", "Al", "N", "N", "N", "N", "N", "N", "N", "Al", "Al", "Al", "Al", "Al", "Al", "Al", "N", "N", "N", "N", "N", "N", "N", "Al", "Al", "Al", "Al", "Al", "Al", "Al", "N", "N", "N", "N", "N", "N", "N", "Al", "Al", "Al", "Al", "Al", "Al", "Al", "N", "N", "N", "N", "N", "N", "N", "Mg", "Mg", "Mg", "Mg", "Mg", "Mg", "Ga", "Ga", "Ga", "Ga", "Ga", "Ga", "Ga", "Ga", "Mg", "Mg", "Mg", "Mg", "Ga", "Ga", "Ga", "Ga", "Ga", "Ga", "Ga", "Ga", "Mg", "Mg", "Mg", "Mg", "Ga", "Ga", "Ga", "Ga", "Ga", "Ga", "Ga", "Ga"], "cartesian_positions_angstrom": [[-0.445, 4.253, -14.691], [-4.474, 5.826, -14.705], [2.289, 6.338, -14.432], [-7.739, 2.508, -14.53], [-3.034, 3.504, -14.253], [0.974, 2.156, -13.463], [0.02, 6.309, -12.859], [-5.008, 3.187, -12.819], [-1.425, 2.115, -12.834], [-2.335, 5.514, -12.734], [4.106, 5.003, -12.758], [1.686, 4.406, -12.544], [1.542, 2.751, -10.313], [-4.665, 2.732, -10.342], [0.03, 5.381, -10.308], [-1.564, 2.664, -10.326], [-3.063, 5.367, -10.286], [3.09, 5.33, -10.282], [6.176, 5.366, -10.12], [-6.255, 3.624, -9.71], [1.571, 6.306, -9.686], [-0.026, 3.592, -9.678], [-3.098, 3.578, -9.672], [3.129, 3.541, -9.65], [-1.517, 6.278, -9.628], [-1.581, 0.877, -9.634], [-6.213, 3.602, -7.781], [1.554, 6.286, -7.785], [-0.008, 3.586, -7.778], [-3.105, 3.584, -7.782], [3.111, 3.575, -7.76], [-1.543, 6.265, -7.738], [-1.571, 0.901, -7.743], [-4.667, 2.698, -7.18], [1.548, 2.692, -7.172], [0.011, 5.376, -7.167], [0.001, 0.005, -7.179], [-1.557, 2.692, -7.161], [3.095, 5.375, -7.168], [-3.101, 5.373, -7.16], [-4.661, 2.692, -5.28], [-3.107, 5.376, -5.269], [-1.555, 2.693, -5.27], [0.006, 5.378, -5.273], [0.002, 0.002, -5.273], [1.55, 2.691, -5.276], [3.1, 5.378, -5.273], [-6.212, 3.588, -4.679], [3.104, 3.585, -4.676], [-3.109, 3.585, -4.674], [-1.551, 6.276, -4.68], [-1.555, 0.896, -4.68], [-0.001, 3.587, -4.674], [1.553, 6.28, -4.676], [-6.212, 3.586, -2.781], [3.106, 3.586, -2.781], [-3.106, 3.586, -2.781], [-1.553, 6.276, -2.781], [-1.553, 0.897, -2.781], [0.0, 3.586, -2.781], [1.553, 6.276, -2.781], [-4.659, 2.69, -2.193], [-3.106, 5.38, -2.193], [-1.553, 2.69, -2.193], [0.0, 5.38, -2.193], [0.0, 0.0, -2.193], [1.553, 2.69, -2.193], [3.106, 5.38, -2.193], [-4.659, 2.69, -0.294], [-3.106, 5.38, -0.294], [-1.553, 2.69, -0.294], [0.0, 5.38, -0.294], [0.0, 0.0, -0.294], [1.553, 2.69, -0.294], [3.106, 5.38, -0.294], [-6.212, 3.586, 0.294], [3.106, 3.586, 0.294], [-3.106, 3.586, 0.294], [-1.553, 6.276, 0.294], [-1.553, 0.897, 0.294], [0.0, 3.586, 0.294], [1.553, 6.276, 0.294], [-6.212, 3.586, 2.193], [3.106, 3.586, 2.193], [-3.106, 3.586, 2.193], [-1.553, 6.276, 2.193], [-1.553, 0.897, 2.193], [0.0, 3.586, 2.193], [1.553, 6.276, 2.193], [-4.659, 2.69, 2.781], [-3.106, 5.38, 2.781], [-1.553, 2.69, 2.781], [0.0, 5.38, 2.781], [0.0, 0.0, 2.781], [1.553, 2.69, 2.781], [3.106, 5.38, 2.781], [-4.662, 2.686, 4.677], [-3.104, 5.376, 4.678], [-1.552, 2.688, 4.677], [0.001, 5.381, 4.677], [0.002, -0.003, 4.677], [1.551, 2.692, 4.676], [3.107, 5.381, 4.677], [-6.212, 3.589, 5.273], [3.107, 3.587, 5.265], [-3.109, 3.579, 5.271], [-1.551, 6.274, 5.279], [-1.548, 0.894, 5.273], [-0.003, 3.591, 5.278], [1.553, 6.273, 5.284], [3.111, 3.589, 7.154], [-3.119, 3.569, 7.164], [-1.539, 0.889, 7.168], [-6.212, 3.592, 7.169], [-0.007, 3.602, 7.175], [-1.549, 6.268, 7.179], [1.553, 6.271, 7.187], [-3.114, 5.362, 7.74], [1.552, 2.709, 7.749], [3.124, 5.374, 7.764], [-1.54, 8.062, 7.768], [-1.555, 2.683, 7.753], [-4.675, 2.685, 7.772], [0.0, 5.386, 7.801], [-3.125, 5.324, 9.622], [1.547, 2.755, 9.628], [3.141, 5.381, 9.657], [-1.577, 2.69, 9.634], [-1.501, 8.04, 9.663], [-4.706, 2.669, 9.677], [0.002, 5.422, 9.725], [-1.628, 6.244, 10.298], [-6.22, 3.668, 10.305], [1.617, 6.261, 10.308], [-3.137, 3.537, 10.286], [3.13, 3.578, 10.314], [-1.489, 0.885, 10.318], [-0.035, 3.602, 10.312], [4.716, 4.389, 11.846], [-0.024, 1.839, 11.756], [-4.882, 4.546, 11.94], [-3.228, 1.929, 12.002], [-1.458, 4.583, 12.036], [1.579, 4.73, 12.16], [-0.093, 6.39, 13.707], [1.107, 2.678, 14.011], [3.677, 5.488, 14.005], [-3.284, 4.154, 14.023], [-1.396, 2.446, 14.007], [-2.358, 6.439, 14.667], [-5.507, 3.186, 14.667], [1.518, 4.971, 15.1], [-0.989, 4.376, 16.037], [3.108, 2.893, 16.162], [-3.379, 1.966, 15.999], [-0.221, 0.815, 15.987], [1.494, 4.812, 17.675], [-2.337, 6.359, 17.547], [-1.472, 2.36, 17.937], [-5.444, 3.24, 17.491], [0.938, 2.451, 18.362], [-3.237, 4.085, 18.307], [3.829, 5.473, 18.01], [-0.087, 6.545, 18.451], [-0.722, 4.298, 19.905], [3.217, 3.45, 19.786], [-3.856, 1.642, 19.834], [-0.238, 0.291, 19.853], [0.976, 2.453, 21.133], [-3.236, 4.034, 21.073], [3.859, 5.475, 21.598], [-0.038, 6.616, 21.289], [1.559, 4.772, 21.973], [-2.361, 6.223, 21.952], [-1.426, 2.366, 21.837], [-5.321, 3.334, 22.22]]}}, {"contact_face": "(10-10)", "contact_strains_percent": [2.4, -4.0], "area_angstrom2": 58.5, "formula": "Al63Ga24Mg17N63", "electron_barrier_eV": 2.1, "hole_barrier_eV": 3.51, "interface_energy_J_per_m2": 1.74, "rough_electron_barrier_at_the_opposite_face_eV": 2.27, "k_mesh": [4, 4, 1], "largest_force_eV_per_angstrom": 0.087, "relaxation_settled": true, "thickest_mixed_layer_angstrom": 0.0, "contact_atoms": 41, "contact_atoms_over_3.6_angstrom_from_the_semiconductors": 26, "structure_from_the_learned_potential": {"lattice_angstrom": [[6.212, 5.38, 0.0], [-7.765, 2.69, 0.0], [4.517, 0.427, 36.175]], "species": ["Ga", "Ga", "Ga", "Ga", "Mg", "Mg", "Mg", "Mg", "Ga", "Ga", "Ga", "Ga", "Al", "Al", "Al", "Al", "Al", "Al", "Al", "N", "N", "N", "N", "N", "N", "N", "Al", "Al", "Al", "Al", "Al", "Al", "Al", "N", "N", "N", "N", "N", "N", "N", "Al", "Al", "Al", "Al", "Al", "Al", "Al", "N", "N", "N", "N", "N", "N", "N", "Al", "Al", "Al", "Al", "Al", "Al", "Al", "N", "N", "N", "N", "N", "N", "N", "Al", "Al", "Al", "Al", "Al", "Al", "Al", "N", "N", "N", "N", "N", "N", "N", "Al", "Al", "Al", "Al", "Al", "Al", "Al", "N", "N", "N", "N", "N", "N", "N", "Al", "Al", "Al", "Al", "Al", "Al", "Al", "N", "N", "N", "N", "N", "N", "N", "Al", "Al", "Al", "Al", "Al", "Al", "Al", "N", "N", "N", "N", "N", "N", "N", "Al", "Al", "Al", "Al", "Al", "Al", "Al", "N", "N", "N", "N", "N", "N", "N", "Mg", "Mg", "Mg", "Mg", "Mg", "Ga", "Ga", "Ga", "Ga", "Ga", "Ga", "Ga", "Ga", "Mg", "Mg", "Mg", "Mg", "Ga", "Ga", "Ga", "Ga", "Ga", "Ga", "Ga", "Ga", "Mg", "Mg", "Mg", "Mg"], "cartesian_positions_angstrom": [[-1.09, 3.613, -15.067], [-4.924, 4.621, -15.07], [-0.076, 7.216, -15.019], [-1.787, 0.917, -14.975], [-3.99, 2.554, -13.514], [0.643, 1.21, -13.306], [-2.203, 5.649, -13.343], [0.779, 4.349, -12.972], [-1.493, 2.714, -12.77], [3.506, 5.302, -12.892], [3.013, 2.698, -12.58], [0.032, 6.936, -12.385], [-1.515, 8.037, -10.293], [-4.705, 2.664, -10.283], [1.588, 2.692, -10.231], [-3.163, 5.361, -10.231], [-0.003, 5.417, -10.201], [-1.544, 2.691, -10.208], [3.131, 5.387, -10.255], [0.021, 3.601, -9.702], [-3.134, 3.562, -9.701], [-1.599, 6.252, -9.662], [-6.217, 3.598, -9.651], [-1.513, 0.887, -9.693], [1.582, 6.272, -9.642], [3.104, 3.615, -9.619], [0.009, 3.592, -7.744], [-3.119, 3.58, -7.75], [-6.215, 3.588, -7.731], [-1.567, 6.272, -7.731], [-1.54, 0.889, -7.752], [1.565, 6.28, -7.726], [3.106, 3.596, -7.711], [-1.55, 2.692, -7.208], [0.0, 5.382, -7.191], [-4.662, 2.692, -7.175], [-1.551, 8.064, -7.178], [1.55, 2.693, -7.174], [-3.11, 5.367, -7.176], [3.119, 5.388, -7.168], [-4.658, 2.69, -5.258], [-3.105, 5.375, -5.257], [-1.552, 2.69, -5.271], [0.0, 5.38, -5.263], [0.001, -0.001, -5.259], [1.551, 2.69, -5.256], [3.112, 5.383, -5.254], [-6.212, 3.586, -4.691], [3.106, 3.586, -4.692], [-3.103, 3.583, -4.692], [-1.553, 6.274, -4.693], [-1.549, 0.9, -4.691], [-0.003, 3.587, -4.695], [1.552, 6.275, -4.692], [-6.212, 3.586, -2.781], [3.106, 3.586, -2.781], [-3.106, 3.586, -2.781], [-1.553, 6.276, -2.781], [-1.553, 0.897, -2.781], [0.0, 3.586, -2.781], [1.553, 6.276, -2.781], [-4.659, 2.69, -2.193], [-3.106, 5.38, -2.193], [-1.553, 2.69, -2.193], [0.0, 5.38, -2.193], [0.0, 0.0, -2.193], [1.553, 2.69, -2.193], [3.106, 5.38, -2.193], [-4.659, 2.69, -0.294], [-3.106, 5.38, -0.294], [-1.553, 2.69, -0.294], [0.0, 5.38, -0.294], [0.0, 0.0, -0.294], [1.553, 2.69, -0.294], [3.106, 5.38, -0.294], [-6.212, 3.586, 0.294], [3.106, 3.586, 0.294], [-3.106, 3.586, 0.294], [-1.553, 6.276, 0.294], [-1.553, 0.897, 0.294], [0.0, 3.586, 0.294], [1.553, 6.276, 0.294], [-6.212, 3.586, 2.193], [3.106, 3.586, 2.193], [-3.106, 3.586, 2.193], [-1.553, 6.276, 2.193], [-1.553, 0.897, 2.193], [0.0, 3.586, 2.193], [1.553, 6.276, 2.193], [-4.659, 2.69, 2.781], [-3.106, 5.38, 2.781], [-1.553, 2.69, 2.781], [0.0, 5.38, 2.781], [0.0, 0.0, 2.781], [1.553, 2.69, 2.781], [3.106, 5.38, 2.781], [-4.66, 2.688, 4.669], [-3.105, 5.378, 4.672], [-1.556, 2.689, 4.668], [0.004, 5.385, 4.672], [0.001, -0.002, 4.676], [1.551, 2.687, 4.67], [3.11, 5.383, 4.672], [-6.209, 3.581, 5.288], [3.104, 3.587, 5.271], [-3.111, 3.583, 5.284], [-1.553, 6.272, 5.288], [-1.549, 0.9, 5.29], [-0.006, 3.589, 5.266], [1.56, 6.279, 5.29], [-0.007, 3.601, 7.137], [3.099, 3.588, 7.148], [-3.123, 3.586, 7.164], [1.576, 6.278, 7.177], [-1.54, 0.899, 7.178], [-6.217, 3.576, 7.174], [-1.553, 6.269, 7.176], [1.532, 2.697, 7.746], [0.024, 5.38, 7.771], [-3.128, 5.37, 7.772], [3.131, 5.368, 7.792], [-1.558, 2.716, 7.787], [-1.55, 8.058, 7.795], [-4.66, 2.689, 7.83], [1.512, 2.703, 9.599], [0.038, 5.431, 9.64], [-1.548, 2.724, 9.647], [-3.13, 5.413, 9.639], [3.193, 5.347, 9.676], [-1.553, 7.99, 9.687], [-4.717, 2.67, 9.72], [-1.553, 6.195, 10.25], [-1.513, 0.959, 10.318], [1.647, 6.24, 10.353], [-6.252, 3.643, 10.33], [3.038, 3.536, 10.337], [0.001, 3.626, 10.406], [-3.122, 3.608, 10.458], [1.55, 4.607, 11.847], [-1.512, 4.679, 11.79], [0.001, 1.54, 11.787], [-3.149, 1.788, 11.85], [-4.66, 4.601, 11.838], [-5.482, 2.672, 13.562], [3.806, 5.024, 13.56], [-1.397, 1.985, 14.024], [-0.205, 5.793, 13.862], [-2.659, 5.773, 14.4], [1.687, 4.475, 14.864], [-3.361, 3.339, 14.747], [1.086, 2.031, 14.462], [-0.834, 3.86, 16.226], [3.106, 2.519, 16.527], [0.731, 7.107, 16.136], [3.851, 5.932, 16.149], [1.636, 4.747, 17.469], [-2.017, 6.599, 16.895], [0.425, 1.112, 16.925], [-3.282, 2.892, 17.436], [-0.3, 5.864, 18.663], [3.893, 4.463, 18.67], [-5.466, 3.276, 18.7], [-1.439, 1.64, 18.675], [-2.778, 4.602, 19.542], [0.945, 3.024, 19.5], [6.38, 5.225, 20.426], [2.172, 6.489, 19.795]]}, "structure_relaxed_in_r2scan": {"lattice_angstrom": [[6.212, 5.38, 0.0], [-7.765, 2.69, 0.0], [4.552, 0.475, 35.903]], "species": ["Ga", "Ga", "Ga", "Ga", "Mg", "Mg", "Mg", "Mg", "Ga", "Ga", "Ga", "Ga", "Al", "Al", "Al", "Al", "Al", "Al", "Al", "N", "N", "N", "N", "N", "N", "N", "Al", "Al", "Al", "Al", "Al", "Al", "Al", "N", "N", "N", "N", "N", "N", "N", "Al", "Al", "Al", "Al", "Al", "Al", "Al", "N", "N", "N", "N", "N", "N", "N", "Al", "Al", "Al", "Al", "Al", "Al", "Al", "N", "N", "N", "N", "N", "N", "N", "Al", "Al", "Al", "Al", "Al", "Al", "Al", "N", "N", "N", "N", "N", "N", "N", "Al", "Al", "Al", "Al", "Al", "Al", "Al", "N", "N", "N", "N", "N", "N", "N", "Al", "Al", "Al", "Al", "Al", "Al", "Al", "N", "N", "N", "N", "N", "N", "N", "Al", "Al", "Al", "Al", "Al", "Al", "Al", "N", "N", "N", "N", "N", "N", "N", "Al", "Al", "Al", "Al", "Al", "Al", "Al", "N", "N", "N", "N", "N", "N", "N", "Mg", "Mg", "Mg", "Mg", "Mg", "Ga", "Ga", "Ga", "Ga", "Ga", "Ga", "Ga", "Ga", "Mg", "Mg", "Mg", "Mg", "Ga", "Ga", "Ga", "Ga", "Ga", "Ga", "Ga", "Ga", "Mg", "Mg", "Mg", "Mg"], "cartesian_positions_angstrom": [[-1.023, 3.754, -15.015], [-5.147, 4.397, -15.027], [-0.127, 7.128, -14.956], [-1.909, 0.944, -14.844], [-4.029, 2.418, -13.476], [0.454, 1.125, -13.292], [-2.305, 5.652, -13.331], [0.748, 4.416, -12.985], [-1.538, 2.822, -12.795], [3.474, 5.119, -12.849], [2.858, 2.572, -12.639], [-0.048, 6.93, -12.363], [-1.527, 8.036, -10.299], [-4.71, 2.662, -10.322], [1.592, 2.676, -10.267], [-3.17, 5.359, -10.282], [-0.007, 5.415, -10.229], [-1.545, 2.694, -10.271], [3.132, 5.383, -10.287], [0.023, 3.596, -9.7], [-3.135, 3.561, -9.702], [-1.604, 6.248, -9.655], [-6.221, 3.588, -9.644], [-1.519, 0.898, -9.688], [1.58, 6.268, -9.642], [3.102, 3.606, -9.624], [0.007, 3.588, -7.774], [-3.121, 3.579, -7.781], [-6.214, 3.584, -7.752], [-1.573, 6.268, -7.753], [-1.541, 0.891, -7.776], [1.565, 6.275, -7.752], [3.106, 3.592, -7.74], [-1.554, 2.692, -7.195], [-0.003, 5.38, -7.18], [-4.662, 2.687, -7.164], [-1.553, 8.061, -7.164], [1.548, 2.691, -7.164], [-3.115, 5.364, -7.16], [3.119, 5.386, -7.157], [-4.658, 2.69, -5.268], [-3.108, 5.372, -5.266], [-1.553, 2.69, -5.283], [-0.0, 5.377, -5.274], [-0.002, -0.001, -5.267], [1.549, 2.69, -5.267], [3.109, 5.382, -5.264], [-6.213, 3.585, -4.68], [3.106, 3.585, -4.679], [-3.103, 3.58, -4.678], [-1.554, 6.273, -4.682], [-1.552, 0.9, -4.679], [-0.004, 3.586, -4.682], [1.551, 6.275, -4.68], [-6.212, 3.586, -2.781], [3.106, 3.586, -2.781], [-3.106, 3.586, -2.781], [-1.553, 6.276, -2.781], [-1.553, 0.897, -2.781], [0.0, 3.586, -2.781], [1.553, 6.276, -2.781], [-4.659, 2.69, -2.193], [-3.106, 5.38, -2.193], [-1.553, 2.69, -2.193], [0.0, 5.38, -2.193], [0.0, 0.0, -2.193], [1.553, 2.69, -2.193], [3.106, 5.38, -2.193], [-4.659, 2.69, -0.294], [-3.106, 5.38, -0.294], [-1.553, 2.69, -0.294], [0.0, 5.38, -0.294], [0.0, 0.0, -0.294], [1.553, 2.69, -0.294], [3.106, 5.38, -0.294], [-6.212, 3.586, 0.294], [3.106, 3.586, 0.294], [-3.106, 3.586, 0.294], [-1.553, 6.276, 0.294], [-1.553, 0.897, 0.294], [0.0, 3.586, 0.294], [1.553, 6.276, 0.294], [-6.212, 3.586, 2.193], [3.106, 3.586, 2.193], [-3.106, 3.586, 2.193], [-1.553, 6.276, 2.193], [-1.553, 0.897, 2.193], [0.0, 3.586, 2.193], [1.553, 6.276, 2.193], [-4.659, 2.69, 2.781], [-3.106, 5.38, 2.781], [-1.553, 2.69, 2.781], [0.0, 5.38, 2.781], [0.0, 0.0, 2.781], [1.553, 2.69, 2.781], [3.106, 5.38, 2.781], [-4.66, 2.69, 4.677], [-3.108, 5.378, 4.68], [-1.554, 2.692, 4.675], [0.005, 5.385, 4.681], [0.0, -0.0, 4.688], [1.553, 2.687, 4.679], [3.11, 5.385, 4.68], [-6.207, 3.584, 5.279], [3.104, 3.591, 5.263], [-3.11, 3.582, 5.272], [-1.554, 6.27, 5.266], [-1.552, 0.906, 5.277], [-0.002, 3.588, 5.257], [1.562, 6.283, 5.28], [-0.002, 3.601, 7.144], [3.096, 3.59, 7.157], [-3.12, 3.583, 7.167], [1.58, 6.287, 7.183], [-1.542, 0.905, 7.179], [-6.213, 3.581, 7.184], [-1.556, 6.262, 7.166], [1.534, 2.701, 7.732], [0.026, 5.388, 7.731], [-3.128, 5.367, 7.74], [3.13, 5.373, 7.769], [-1.553, 2.719, 7.768], [-1.556, 8.051, 7.73], [-4.655, 2.696, 7.814], [1.51, 2.69, 9.617], [0.042, 5.445, 9.61], [-1.521, 2.719, 9.657], [-3.134, 5.39, 9.624], [3.198, 5.354, 9.673], [-1.567, 7.982, 9.623], [-4.726, 2.712, 9.736], [-1.559, 6.191, 10.177], [-1.494, 0.944, 10.257], [1.649, 6.262, 10.305], [-6.3, 3.615, 10.233], [3.05, 3.535, 10.288], [0.017, 3.664, 10.353], [-3.102, 3.609, 10.424], [1.504, 4.685, 11.832], [-1.476, 4.663, 11.773], [0.056, 1.323, 11.825], [-3.208, 1.858, 11.858], [-4.508, 4.942, 12.079], [-5.534, 2.873, 13.497], [3.777, 5.013, 13.435], [-1.435, 2.045, 13.891], [-0.195, 5.975, 13.728], [-2.564, 5.848, 14.345], [1.66, 4.584, 14.706], [-3.376, 3.404, 14.594], [0.951, 2.167, 14.417], [-0.904, 3.897, 16.144], [3.075, 2.536, 16.36], [0.684, 7.161, 16.045], [3.808, 5.956, 16.02], [1.521, 4.695, 17.293], [-2.064, 6.625, 16.833], [0.398, 1.191, 16.89], [-3.319, 2.916, 17.292], [-0.38, 5.807, 18.513], [3.737, 4.428, 18.438], [-5.467, 3.258, 18.554], [-1.52, 1.584, 18.501], [-2.909, 4.659, 19.318], [0.886, 2.989, 19.309], [6.36, 5.203, 20.197], [2.118, 6.488, 19.544]]}}], "notes_on_the_results": {"notes": ["the search could add or remove atoms at the chemical potentials given, as if from a reservoir, and the interface energy includes what that gained; had the two crystals been their only source, with pure elements left over, the same cells would give 1.72 J/m², or less if those elements reacted in turn"]}, "run_times": ["structure search with the learned potential PET-MAD, 2 runs (167 to 176 atoms): 896 to 1,189 s each on 16 vCPUs (AMD EPYC).", "r²SCAN relaxation in our DFT code, 2 runs (167 to 176 atoms): 179 to 268 s each on 16 vCPUs (AMD EPYC).", "r²SCAN single point in our DFT code (176 atoms): 567 s on 16 vCPUs (AMD EPYC).", "r²SCAN single point in our DFT code (167 atoms): 152 s on 16 vCPUs (AMD EPYC)."]}